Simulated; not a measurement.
{"formula": "CaPdO(AsO4)", "space_group": "P-1", "property": "Bader charges", "method": {"name": "r²SCAN, with Bader's analysis of the density", "program": "our DFT code", "known_error": "In our tests on over 100 crystals, our DFT code's and VASP's mean charges of an element differed by 0.01 e in the median, and by about 0.3 e at most, in perchlorates, where our DFT code's match a calculation with all the electrons."}, "notes": ["Sites are numbered by element in the order of the structure's list, and are given only where an element's atoms differ by 0.05 e or more.", "A Bader charge is not an oxidation state: in a salt it's usually smaller, and in an alloy it also counts how the atoms share the space.", "Our own script averages the atoms' charges, and gives any maximum of the density on a bond between two like atoms of a non-metal or metalloid to those atoms.", "The remaining notes are on the crystal's structure and ground state.", "r²SCAN can choose the wrong magnetic order, or give one to a crystal that really has none."], "caution": "The crystal's structure or ground state is in some doubt; see the notes after the results.", "values": {"mean_charges_e": {"Ca": 1.66, "Pd": 1.29, "As": 2.79, "O": -1.15}, "charges_of_unlike_sites_e": {"Pd1": 1.37, "Pd2": 1.21, "O1": -0.87, "O2": -1.22, "O3": -1.19, "O4": -1.25, "O5": -1.21}, "mean_basin_volumes_Å3": {"Ca": 11.9, "Pd": 13.7, "As": 7.8, "O": 13.5}}, "structure": {"cell": {"a": 5.689, "b": 6.053, "c": 6.91, "alpha": 107.83, "beta": 98.16, "gamma": 111.4}, "sites": [["Ca", "2i", 0.3478, 0.6977, 0.2328], ["Pd", "1a", 0, 0, 0], ["Pd", "1b", 0, 0, 0.5], ["As", "2i", 0.3314, 0.6587, 0.7406], ["O", "2i", 0.0714, 0.9017, 0.2376], ["O", "2i", 0.0823, 0.6474, 0.8536], ["O", "2i", 0.2946, 0.3635, 0.5848], ["O", "2i", 0.3736, 0.8493, 0.6065], ["O", "2i", 0.4023, 0.2488, 0.0488]], "relaxed_in": "r²SCAN", "starting_structure": "a calculated one from the Alexandria database"}, "ground_state": {"method": "r²SCAN", "program": "our DFT code", "energy_above_hull_meV_per_atom": 79, "magnetic_order": "antiferromagnetic"}, "notes_on_the_results": {"notes": ["The remaining notes are on the crystal's structure and ground state.", "The crystal's relaxation began in space group C2/c with 16 atoms in the primitive cell, and didn't keep that symmetry.", "Against the structure on which the magnetic orders were first compared, the lowest one's relaxation strains the crystal by up to 5.8% and shifts atoms by up to 0.29 Å.", "Without a U, the gap in r²SCAN of a compound with moments on an open d shell can be several times too narrow."]}, "run_times": {"this_property": ["Our DFT code, r²SCAN single point with Bader charges (32 atoms, 256 k-points, spin-polarised): 5.0 min on 16 vCPUs (AMD EPYC)."]}}